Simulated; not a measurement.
{"formula": "BAsSe4", "space_group": "I-4", "property": "band gap", "method": {"name": "HSE06, without phonons or spin–orbit coupling, but for the values that name the coupling", "program": "dft", "known_error": "In our tests on 150 semiconductors to which it gave 1 to 4 eV, HSE06 missed the measured gap by 0.3 eV on average, and was up to about 1 eV too narrow in ionic ones."}, "notes": ["Coordinates of k are in the reciprocal axes of the conventional cell."], "structure": {"cell": {"a": 5.698, "c": 8.806}, "sites": [["B", "2a", 0, 0, 0], ["As", "2c", 0, 0.5, 0.25], ["Se", "8g", 0.2236, 0.2208, 0.113]], "relaxed_in": "r²SCAN+rVV10", "starting_structure": "a calculated one from the Open Quantum Materials Database"}, "values": {"band_gap_eV": 1.1, "gap_type": "indirect", "valence_top_at": "Γ", "conduction_bottom_at": "zone-boundary point k = (0, 0, 1)", "least_direct_gap_eV": 1.82, "least_direct_gap_at": "zone-boundary point k = (0, 0, 1)", "band_gap_with_spin_orbit_eV": 1.06}, "ground_state": {"method": "r²SCAN+rVV10", "program": "dft", "energy_above_hull_meV_per_atom": 69, "band_gap_eV": 0.59, "magnetic_order": "none"}, "notes_on_the_results": {"notes": ["The gap with spin–orbit coupling is HSE06's, less the 0.04 eV that the coupling takes from the gap in r²SCAN on this structure."]}, "run_times": {"this_property": ["HSE06 single point with band energies (6 atoms, 5×5×5 k-mesh, bands at 4 k-points): 22 s on 16 vCPUs (AMD EPYC).", "r²SCAN single point, 2 runs (6 atoms): 7 s (4×4×4 k-mesh) and 14 s (300 k-points) on 4 vCPUs (AMD EPYC).", "r²SCAN single point with band energies, 2 runs (6 atoms, 6×6×6 k-mesh): 10 s (bands at 6 k-points) and 18 s (bands at 126 k-points) on 4 vCPUs (AMD EPYC).", "r²SCAN+SOC single point with band energies (6 atoms, 5×5×5 k-mesh, with a search for the band edges over many further k-points): 10 s on 16 vCPUs (AMD EPYC).", "Together these used 12 vCPU-minutes.", "Of these, the runs added for a study of the band edges with spin–orbit coupling (methods run: r²SCAN, r²SCAN+SOC) used 5.9 vCPU-minutes.", "A calculation may also rest on runs that weren't added for it."]}}